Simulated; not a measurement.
{"formula": "Ag2MgGeO4", "space_group": "I-4", "property": "point defect", "of": {"defect": "Mg on Ag's site", "site": ["Ag", "2a", 0, 0, 0]}, "method": {"name": "HSE06 supercell at one k-point, with the atoms held where r²SCAN left them after a search in PBEsol, and corrected for its size", "program": "VASP 6.6.1, with our DFT code for the band gap and the permittivities, and pydefect 0.10.1 for the correction", "known_error": "This sort of defect wasn't checked systematically, but donors' levels deeper than 0.1 eV were 0.3 eV from measured ones on average, and anion vacancies' 0.5 eV."}, "notes": ["Charges from +1 to −1 were calculated, in a supercell of 64 atoms whose images lie 10.1 Å apart. There, at one mean-value k-point, away from Γ, VASP relaxed eleven defect structures with PBEsol, and then, with r²SCAN, the best at each charge that the defect held. A relaxation stops, often at its first step in the second functional, once it is predicted to gain under 4 meV more in the first or 8 meV in the second, and that gain is counted. One that runs out of steps may have up to 50 meV left. The size correction (after Kumagai and Oba) uses a static permittivity of 8.4 to 12.4 by axis. Of two sites it is on the one that is lowest at a charge of +1, by 0.37 eV in PBEsol. Its other charges were started only there, and on another site its levels may differ.", "Only the nearest neighbours are listed, so longer bonds may be left out.", "A shallow level's depth isn't the hybrid's own, since the model takes its mass and permittivity from the study in r²SCAN.", "The remaining notes are on the crystal's structure and ground state.", "r²SCAN puts Cu's and Ag's filled d levels too high, so such a compound's gap is typically 0.8 to 1.5 eV too narrow, and can close."], "caution": "Some of these results are doubtful; see the notes after them.", "structure": {"cell": {"a": 5.054, "c": 8.599}, "sites": [["Ag", "2a", 0, 0, 0], ["Ag", "2c", 0, 0.5, 0.25], ["Mg", "2b", 0, 0, 0.5], ["Ge", "2d", 0, 0.5, 0.75], ["O", "8g", 0.1624, 0.2665, 0.6324]], "relaxed_in": "r²SCAN", "starting_structure": "a calculated one from the Alexandria database"}, "values": {"host_band_gap_eV": 1.98, "stable_charges": [1, 0], "further_charges_may_be_stable": true, "transition_levels": [{"charges": "+1/0", "above_valence_band_eV": 1.93, "below_conduction_band_eV": 0.05, "kind": "shallow donor"}]}, "ground_state": {"method": "r²SCAN", "program": "our DFT code", "energy_above_hull_meV_per_atom": 42, "magnetic_order": "none"}, "notes_on_the_results": {"notes": ["VASP then ran HSE06 on two of the defect's structures and on the perfect cell, with the atoms held. Those are the states that were stable in r²SCAN or might become so, and the hybrid hasn't tested any other charge. The valence-band top is the perfect cell's highest level, moved by r²SCAN's step from its k-point to the true top, and the gap of 2.0 eV is HSE06's by our DFT code.", "As the Fermi level rises through the gap, the defect's charge goes from +1 to 0. (+1/0) is shallow: no deeper state of its electron was found, and a hydrogen-like model with a calculated band mass of 0.31 free-electron masses binds it by roughly 0.047 eV. No negative state was found to be stable in the gap.", "Counting from the valence-band top, the study from r²SCAN's energies, in the same gap, has (+1/0) shallow, about 0.047 eV from the conduction-band bottom by a hydrogen-like model.", "At a charge of +1, it has 4 O at 2.04 Å, where Ag had 4 O at 2.37 Å.", "In HSE06 some of the charge is in a band at a charge of 0, so that state is left out.", "At a charge of −1 the extra electrons spread widely from each of the search's usual starting structures that settled in PBEsol, whose conduction band lies too low. So four distorted starting structures were relaxed again at a k-point where that band lies 0.96 eV higher. None gave a settled structure with those electrons localised in the gap. A DX centre isn't ruled out.", "These further numbers aren't settled. A state at a charge of 0 isn't counted, since some of the charge is in a band. If it is counted, then by HSE06's own states, at +1 and 0, (+1/0) lies 0.41 eV inside the conduction band. The energy of so spread an electron depends on the cell. At its one k-point, the perfect crystal's lowest empty level lies 0.72 eV above the conduction-band bottom, and the electron gains up to 0.15 eV by exchange with itself."]}, "run_times": {"this_property": ["Our DFT code, r²SCAN single point (8 atoms, 75 k-points): 3 s on 4 vCPUs (AMD EPYC 9R05).", "Our DFT code, HSE06 single point with band energies (8 atoms, 128 k-points, bands at 1 k-point): 35 s on 16 vCPUs (Intel Xeon).", "Our DFT code, r²SCAN single point with band energies (8 atoms, 6×6×6 k-mesh, bands at 4 k-points): 6 s on 4 vCPUs (Intel Xeon 6975P-C).", "Our DFT code, r²SCAN DFPT Γ-point phonons, permittivity and Born charges with their ground state (8 atoms, 6×6×6 k-mesh, further k-points of its own for the field's response): 1.9 min on 4 vCPUs (AMD EPYC 9R45).", "pydefect, finite-size charge corrections, 11 runs: 2 to 3 s each on 4 vCPUs (AMD EPYC), summing to 25 s.", "Its runs, timed or not, include those on the perfect crystal, and the semilocal search for the defect's structures."]}}